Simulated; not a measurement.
{"formula": "C14H12MnN2O4S", "space_group": "P-1", "property": "orbital make-up of the electronic states", "method": {"name": "r²SCAN+rVV10, with Löwdin's projections of the states", "program": "our DFT code", "known_error": "In our tests on 61 crystals, our DFT code and VASP agreed within 0.05 eV on a centre and 1 point on a share nine times in ten, but another choice of orbitals often changes a share by 10 to 60% of itself, and typically moves a centre by 0.1 eV, or by 0.3 for an early metal's d and 0.7 for a metal's p."}, "notes": ["Our DFT code projects the states on free atoms' orbitals, made orthogonal by Löwdin's method, and our own script averages over energy, so counts and shares are approximate.", "A shell's centre is the mean energy of the middle 80% of its filled states, over all its element's atoms, and its marks are the means around their 10% and 90% points. Its count includes its share of the bonds, so a formally empty shell has one too.", "Energies are from the valence-band top, and states are counted down to −12 eV. A shell may have gaps between its marks, so its centre is a mean and needn't be a level. Weight in a distant band can pull a mark far out, and the centre too.", "The shares of the highest filled and the lowest empty state are means over any states that are degenerate with them. Those within 0.3 eV can differ, since a flatter band nearby can outweigh that state.", "The rest of the states lies in shells that aren't named, such as most elements' outer s, or in no orbital, as between the atoms. Most metals' empty p shells aren't projected on, so their neighbours' counts and shares take in part of that weight.", "The remaining notes are on the crystal's structure and ground state.", "Without a U, the gap in r²SCAN+rVV10 of a compound with moments on an open d shell can be several times too narrow.", "r²SCAN+rVV10 can choose the wrong magnetic order, or give one to a crystal that really has none."], "caution": "Some of these results are doubtful; see the notes after them.", "structure": {"cell": {"a": 7.804, "b": 8.997, "c": 10.309, "alpha": 73.81, "beta": 73.18, "gamma": 80.04}, "sites": [["N", "2i", 0.1256, 0.347, 0.1791], ["N", "2i", 0.2416, 0.6242, 0.1007], ["H", "2i", 0.0216, 0.1674, 0.3398], ["H", "2i", 0.0309, -0.005, 0.1842], ["H", "2i", 0.1272, 0.1055, 0.9234], ["H", "2i", 0.2314, 0.3658, 0.8339], ["H", "2i", 0.2543, 0.0018, 0.6981], ["H", "2i", 0.2911, 0.8092, 0.1589], ["H", "2i", 0.3643, 0.0474, 0.5158], ["H", "2i", 0.3492, 0.7812, 0.5865], ["H", "2i", 0.395, 0.5436, 0.7847], ["H", "2i", 0.4794, 0.9279, 0.9214], ["H", "2i", 0.4632, 0.2117, 0.2674], ["H", "2i", 0.4768, 0.3652, 0.4529], ["Mn", "2i", 0.0919, 0.5102, 0.3213], ["C", "2i", 0.0714, 0.1118, 0.1399], ["C", "2i", 0.0686, 0.2058, 0.2271], ["C", "2i", 0.128, 0.1715, -0.0035], ["C", "2i", 0.1666, 0.2283, 0.5825], ["C", "2i", 0.187, 0.3185, 0.9455], ["C", "2i", 0.1891, 0.4014, 0.0407], ["C", "2i", 0.2676, 0.5507, -0.0015], ["C", "2i", 0.2806, 0.6201, 0.4965], ["C", "2i", 0.3094, 0.0937, 0.6084], ["C", "2i", 0.3151, 0.7566, 0.0718], ["C", "2i", 0.3716, 0.6076, 0.8639], ["C", "2i", 0.4163, 0.7148, 0.5086], ["C", "2i", 0.4196, 0.8213, 0.9403], ["C", "2i", 0.4496, 0.7444, 0.835], ["O", "2i", 0.0517, 0.2606, 0.6875], ["O", "2i", 0.1763, 0.5593, 0.6102], ["O", "2i", 0.178, 0.2991, 0.4567], ["O", "2i", 0.2847, 0.6077, 0.3772], ["S", "2i", 0.4865, 0.1571, 0.6566]], "relaxed_in": "r²SCAN+rVV10", "starting_structure": "a measured one from the Crystallography Open Database"}, "values": {"filled_shells": {"N 2p": {"electrons_per_atom": 3.4, "centre_eV": -5.17, "lower_mark_eV": -9.7, "upper_mark_eV": -2.6}, "H 1s": {"electrons_per_atom": 0.7, "centre_eV": -6.87, "lower_mark_eV": -10.1, "upper_mark_eV": -4.1}, "Mn 3d": {"electrons_per_atom": 5.2, "centre_eV": -1.5, "lower_mark_eV": -4.3, "upper_mark_eV": 0.0}, "C 2p": {"electrons_per_atom": 2.6, "centre_eV": -6.16, "lower_mark_eV": -9.8, "upper_mark_eV": -2.8}, "O 2p": {"electrons_per_atom": 4.8, "centre_eV": -4.4, "lower_mark_eV": -8.3, "upper_mark_eV": -1.9}, "S 3p": {"electrons_per_atom": 3.9, "centre_eV": -3.1, "lower_mark_eV": -7.0, "upper_mark_eV": -0.9}}, "shares_within_0.3_eV_of_the_valence_band_top_percent": {"Mn 3d": 60, "O 2p": 19, "N 2p": 7, "C 2p": 5, "S 3p": 2, "H 1s": 1, "the rest": 6}, "shares_within_0.3_eV_of_the_conduction_band_bottom_percent": {"C 2p": 68, "N 2p": 25, "Mn 3d": 2, "the rest": 4}, "shares_of_the_highest_filled_state_percent": {"Mn 3d": 60, "O 2p": 25, "C 2p": 5, "S 3p": 4, "the rest": 5}, "shares_of_the_lowest_empty_state_percent": {"C 2p": 68, "N 2p": 24, "Mn 3d": 3, "the rest": 4}}, "ground_state": {"method": "r²SCAN+rVV10", "program": "our DFT code", "energy_above_hull_meV_per_atom": 197, "magnetic_order": "antiferromagnetic"}, "notes_on_the_results": {"notes": ["What a shell has below the lowest energy that is counted, as in the 2s bands of N, O and F, is left out, so its count can be short. That limit may run through a band here, so the marks and centres of H 1s may depend on it.", "The remaining notes are on the crystal's structure and ground state.", "Its volume ends 5% smaller than in the measured structure from which it began. The calculation leaves out thermal and zero-point expansion."]}, "run_times": {"this_property": ["Our DFT code, r²SCAN+rVV10 single point with density of states (68 atoms, 36 k-points, 336-point k-mesh for the density of states, spin-polarised): 14 min on 16 vCPUs (AMD EPYC)."]}}